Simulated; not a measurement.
{"formula": "BaLa2Te3", "space_group": "Immm", "property": "Bader charges", "method": {"name": "r²SCAN+rVV10, with Bader's analysis of the density", "program": "our DFT code", "known_error": "In our tests on over 100 crystals, our DFT code's and VASP's mean charges of an element differed by 0.01 e in the median, and by about 0.3 e at most, in perchlorates, where our DFT code's match a calculation with all the electrons."}, "notes": ["Sites are numbered by element in the order of the structure's list, and are given only where an element's atoms differ by 0.05 e or more.", "A Bader charge is not an oxidation state: in a salt it's usually smaller, and in an alloy it also counts how the atoms share the space.", "Our own script averages the atoms' charges, and gives any maximum of the density on a bond between two like atoms of a non-metal or metalloid to those atoms.", "Electrons between the atoms, as in an electride, count as an atom's unless the density has a maximum there.", "The values leave out spin–orbit coupling."], "caution": "The crystal's structure or ground state is in some doubt; see the notes after the results.", "structure": {"cell": {"a": 4.649, "b": 6.634, "c": 14.093}, "sites": [["Ba", "2a", 0, 0, 0], ["La", "4i", 0, 0, 0.3381], ["Te", "2d", 0.5, 0, 0.5], ["Te", "4j", 0.5, 0, 0.1768]], "relaxed_in": "r²SCAN+rVV10", "starting_structure": "a calculated one from the Alexandria database"}, "values": {"mean_charges_e": {"Ba": 1.26, "La": 1.56, "Te": -1.46}, "charges_of_unlike_sites_e": {"Te1": -1.5, "Te2": -1.44}, "mean_basin_volumes_Å3": {"Ba": 27.9, "La": 25.6, "Te": 46.1}}, "ground_state": {"method": "r²SCAN+rVV10", "program": "our DFT code", "energy_above_hull_meV_per_atom": 43, "magnetic_order": "none"}, "notes_on_the_results": {"notes": ["The remaining notes are on the crystal's structure and ground state.", "Another structure of this formula, one from OQMD in space group P-3m1, lies 29 meV per atom below the crystal."]}, "run_times": {"this_property": ["Our DFT code, r²SCAN+rVV10 single point with Bader charges (6 atoms, 432 k-points): 31 s on 4 vCPUs (Intel Xeon)."]}}